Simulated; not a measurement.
{"formula": "CePO4", "space_group": "P2_1/c", "property": "electric field gradients and quadrupole couplings", "method": {"name": "r²SCAN+U (U = 1 eV on Ce)", "program": "dft", "known_error": "In our tests on 74 crystals, none a known magnet or with a U, 83 quadrupole couplings lay typically 10% from the measured ones, but small ones can be far off, and in four salts with nearly degenerate d orbitals Fe's Mössbauer splittings were mostly 1.6 to 3 times too large."}, "notes": ["The gradients are for atoms at rest. Vzz is the tensor's principal value of largest size. A coupling is the size of eQVzz/h, for the isotope's tabulated quadrupole moment Q (Stone, IAEA, INDC(NDS)-0833, 2021). A site's number counts its element's sites in the structure's order.", "Spin–orbit coupling is left out, which can move the gradients at and beside Ce. In our tests it moved some heavy elements' by next to nothing, and Bi's in Bi₂Se₃ by over half.", "The gradients are those of the magnetic state, whose order, uneven filling of the orbitals or slight distortion can give a site a gradient or an asymmetry that the structure's symmetry forbids. Where it makes a site's atoms differ, the largest is given. An NQR line leaves out the hyperfine field of that order, which would split it.", "The remaining notes are on the crystal's structure and ground state.", "In our tests on UO₂, CeO₂ and CeF₃, the gap in r²SCAN+U was about 1 to 3 eV too narrow (against the measured gaps in Chen and Kaltsoyannis, J. Phys. Chem. C 126, 11426, 2022; Lukens et al., Chemical Science, 2023; and Itoh et al., Journal of Luminescence, 2009).", "r²SCAN+U can choose the wrong magnetic order, or give one to a crystal that really has none."], "caution": "The crystal's structure or ground state is in some doubt; see the notes after the results.", "structure": {"cell": {"a": 6.478, "b": 7.049, "c": 8.223, "beta": 126.26}, "sites": [["Ce", "4e", 0.1841, 0.1594, 0.2846], ["P", "4e", 0.3069, 0.6632, 0.1946], ["O", "4e", 0.1158, 0.6691, 0.6174], ["O", "4e", 0.1926, 0.5065, 0.2495], ["O", "4e", 0.3318, 0.6058, 0.0261], ["O", "4e", 0.4186, 0.2141, 0.1284]], "relaxed_in": "r²SCAN+U (U = 1 eV on Ce)", "starting_structure": "a measured one from the Crystallography Open Database"}, "values": {"sites": {"Ce": {"Vzz_1e21_V_per_m2": null}, "P": {"Vzz_1e21_V_per_m2": -0.97, "asymmetry": 0.49}, "O1": {"Vzz_1e21_V_per_m2": 7.6, "asymmetry": 0.15, "Vzz_axis": "towards a neighbouring P", "isotope": "17O", "quadrupole_coupling_size_MHz": 4.7, "highest_NQR_line_MHz": 1.4}, "O2": {"Vzz_1e21_V_per_m2": 8.17, "asymmetry": 0.25, "Vzz_axis": "towards a neighbouring P", "isotope": "17O", "quadrupole_coupling_size_MHz": 5.06, "highest_NQR_line_MHz": 1.5}, "O3": {"Vzz_1e21_V_per_m2": 7.66, "asymmetry": 0.17, "Vzz_axis": "towards a neighbouring P", "isotope": "17O", "quadrupole_coupling_size_MHz": 4.74, "highest_NQR_line_MHz": 1.41}, "O4": {"Vzz_1e21_V_per_m2": 8.04, "asymmetry": 0.25, "Vzz_axis": "towards a neighbouring P", "isotope": "17O", "quadrupole_coupling_size_MHz": 4.98, "highest_NQR_line_MHz": 1.48}}}, "ground_state": {"method": "r²SCAN+U", "program": "dft", "energy_above_hull_meV_per_atom": 0, "magnetic_order": "ferromagnetic", "kind_of_order_is_decided_in_this_method": false}, "notes_on_the_results": {"notes": ["In 10²¹ V/m², Vzz comes out as +8.78 (asymmetry 0.64) at Ce. That isn't given as a value, since the f shell may be partly filled, and this calculation can't be relied on for which of its orbitals are filled.", "By Löwdin's projections, O2's p orbital along the axis of Vzz holds 1.55 electrons, and the two across it 1.76 each on average; O3's p orbital along the axis of Vzz holds 1.56 electrons, and the two across it 1.75 each on average; O4's p orbital along the axis of Vzz holds 1.55 electrons, and the two across it 1.75 each on average. These counts move charge from anions to cations, so they compare only between sites with like neighbours, and to about 0.03 electron. In our tests such counts followed large changes of a gradient, but not always those of about 10%.", "The remaining notes are on the crystal's structure and ground state.", "One compound that might be among its lowest competing phases, Ce₁₆O₂₇ (from the Materials Project, space group P1, with 86 atoms in its primitive cell), went uncalculated, so the energy above the hull may be too low.", "The magnetic order is undecided, since the lowest states are too close to rank with confidence.", "The gap depends on the order: in r²SCAN+U and on the same k-points, another state, with opposed spins and no net moment, has a gap that is 0.07 eV wider.", "The electrons with a U may settle in several states, and this is the lowest that a search found in this cell."]}, "run_times": {"this_property": ["r²SCAN+U single point with electric field gradients (24 atoms, 126 k-points, spin-polarised): 64 s on 16 vCPUs (AMD EPYC).", "r²SCAN+U single point (24 atoms, 126 k-points, spin-polarised): 78 s on 16 vCPUs (AMD EPYC).", "Together these used 38 vCPU-minutes."]}}